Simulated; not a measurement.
{"formula": "MgGeTeO6", "space_group": "P-31c", "property": "point defect", "of": {"defect": "O vacancy"}, "method": {"name": "DD-RSH-CAM supercell at one k-point, with the atoms held where r²SCAN left them after a search in PBEsol, and corrected for its size", "program": "VASP 6.6.1, with our DFT code for the band gap and the permittivities, and pydefect 0.10.1 for the correction", "known_error": "Seven anion vacancies' levels were 0.2 eV from measured ones on average."}, "notes": ["Charges from +2 to 0 were calculated, in a supercell of 72 atoms whose images lie 9.9 Å apart. There, at one mean-value k-point, away from Γ, VASP relaxed six defect structures with PBEsol, and then, with r²SCAN, the best at each charge that the defect held. A relaxation stops, often at its first step in the second functional, once it is predicted to gain under 4 meV more in the first or 8 meV in the second, and that gain is counted. One that runs out of steps may have up to 50 meV left. The size correction (after Kumagai and Oba) uses a static permittivity of 7.8 to 10.6 by axis.", "VASP then ran DD-RSH-CAM on three of the defect's structures and on the perfect cell, with the atoms held. Those are the states that were stable in r²SCAN or might become so, and the hybrid hasn't tested any other charge. The valence-band top is the perfect cell's highest level, moved by r²SCAN's step from its k-point to the true top, and the gap of 6.6 eV is DD-RSH-CAM's by our DFT code. These values leave out spin–orbit coupling, which hardly changes the ground state's gap. DD-RSH-CAM's share of exact exchange falls from 100% at short range to 29% at long range, which is the inverse of the crystal's electronic permittivity, and is half way between at 0.3 Å.", "In our tests on nine oxides of Zn, Cd or main-group metals, DD-RSH-CAM's gap was always wider than the measured one, by 0.7 eV on average. So this gap may be too wide, and levels may lie nearer one edge or both than is given.", "The remaining notes are on the crystal's structure and ground state.", "The gap in r²SCAN is typically 20 to 30% too narrow, by our tests."], "caution": "Some of these results are doubtful; see the notes after them.", "structure": {"cell": {"a": 4.969, "c": 9.096}, "sites": [["Mg", "2b", 0, 0, 0], ["Ge", "2c", "1/3", "2/3", 0.25], ["Te", "2d", "2/3", "1/3", 0.25], ["O", "12i", 0.0045, 0.359, 0.1354]], "relaxed_in": "r²SCAN", "starting_structure": "a calculated one from the Alexandria database"}, "values": {"host_band_gap_eV": 6.58, "stable_charges": [2, 1, 0], "further_charges_may_be_stable": true, "transition_levels": [{"charges": "+2/+1", "above_valence_band_eV": 3.22, "below_conduction_band_eV": 3.37}, {"charges": "+1/0", "above_valence_band_eV": 3.56, "below_conduction_band_eV": 3.02}]}, "ground_state": {"method": "r²SCAN", "program": "our DFT code", "energy_above_hull_meV_per_atom": 0, "magnetic_order": "none"}, "notes_on_the_results": {"notes": ["As the Fermi level rises through the gap, the defect's charge goes from +2 to +1, then 0. (+2/+1) lies 3.22 eV above the valence-band top and 3.37 eV below the conduction-band bottom. (+1/0) lies 3.56 eV above the valence-band top and 3.02 eV below the conduction-band bottom. No negative state was found to be stable in the gap.", "Counting from the valence-band top, the study from r²SCAN's energies, in HSE06's gap of 4.7 eV, has (+2/+1) at 1.84 eV; (+1/0) at 2.25 eV. That puts (+2/+1) 2.89 eV and (+1/0) 2.48 eV below HSE06's conduction-band bottom.", "At a charge of +2, its nearest Ge (at first 1.90 Å away) moves about 0.3 Å outwards, its nearest Te (at first 1.93 Å away) moves about 0.3 Å outwards, and its nearest Mg (at first 2.16 Å away) moves about 0.3 Å outwards. At a charge of +1, with one unpaired electron and 92% of the atoms' spin on one Te and four O, its nearest Ge (at first 1.90 Å away) moves about 0.3 Å outwards, its nearest Te (at first 1.93 Å away) moves by under 0.05 Å on average, and its nearest Mg (at first 2.16 Å away) moves about 0.25 Å outwards. At a charge of 0, its nearest Ge (at first 1.90 Å away) moves about 0.25 Å outwards, its nearest Te (at first 1.93 Å away) moves about 0.2 Å inwards, and its nearest Mg (at first 2.16 Å away) moves about 0.25 Å outwards.", "At a charge of +1, DD-RSH-CAM leaves a force of 1.4 eV/Å, net of any in the perfect cell, on an atom, so that state might gain up to some tenths of an eV by relaxing.", "No run was made at a negative charge, since the search stops where PBEsol shows no level of the defect's own for more electrons, so such a state isn't ruled out."]}, "run_times": {"this_property": ["Our DFT code, r²SCAN DFPT permittivity and Born charges with their ground state (18 atoms, 75 k-points, further k-points of its own for the field's response): 13 s on 16 vCPUs (AMD EPYC).", "Our DFT code, RPA@r²SCAN dielectric matrix at one q-point with its ground state (18 atoms, 4 k-points, 811 empty bands, 150 eV screening cutoff): 14 s on 16 vCPUs (AMD EPYC).", "Our DFT code, DD-RSH-CAM single point (18 atoms, 32 k-points): 18 s on 16 vCPUs (AMD EPYC).", "Our DFT code, DD-RSH-CAM's screened stand-in single point with band energies (18 atoms, 32 k-points, bands at 3 k-points): 44 s on 16 vCPUs (AMD EPYC).", "Our DFT code, r²SCAN single point (18 atoms, 75 k-points): 8 s on 4 vCPUs (Intel Xeon Platinum 8488C).", "Our DFT code, HSE06 single point with band energies (18 atoms, 32 k-points, bands at 3 k-points): 45 s on 16 vCPUs (Intel Xeon Platinum 8488C).", "Our DFT code, r²SCAN single point with band energies (18 atoms, 144 k-points, bands at 4 k-points): 15 s on 4 vCPUs (Intel Xeon 6975P-C).", "Our DFT code, r²SCAN DFPT Γ-point phonons, permittivity and Born charges with their ground state (18 atoms, 75 k-points, further k-points of its own for the field's response): 29 s on 16 vCPUs (AMD EPYC).", "pydefect, finite-size charge corrections, 8 runs: 1 to 2 s each on 4 vCPUs, summing to 14 s.", "Its runs, timed or not, include those on the perfect crystal, and the semilocal search for the defect's structures."]}}